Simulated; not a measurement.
{"formula": "Sr2ScPd4Sb3", "space_group": "P-4m2", "property": "electric field gradients and quadrupole couplings", "method": {"name": "r²SCAN", "program": "our DFT code", "known_error": "In our tests on 74 crystals, 83 quadrupole couplings of various elements lay typically 10% from the measured ones, and within 25% four times in five, though small ones can be far off."}, "notes": ["The gradients are for atoms at rest. Vzz is the tensor's principal value of largest size. A coupling is the size of eQVzz/h, for the isotope's tabulated quadrupole moment Q (Stone, IAEA, INDC(NDS)-0833, 2021). A site's number counts its element's sites in the structure's order.", "Spin–orbit coupling is left out, which can move the gradients at and beside Sb. In our tests it moved some heavy elements' by next to nothing, and Bi's in Bi₂Se₃ by over half."], "caution": "Some of these results are doubtful; see the notes after them.", "structure": {"cell": {"a": 4.508, "c": 11.34}, "sites": [["Sr", "2g", 0, 0.5, 0.2668], ["Sc", "1a", 0, 0, 0], ["Pd", "1c", 0.5, 0.5, 0.5], ["Pd", "1d", 0, 0, 0.5], ["Pd", "2g", 0, 0.5, 0.8638], ["Sb", "1b", 0.5, 0.5, 0], ["Sb", "2g", 0, 0.5, 0.6299]], "relaxed_in": "r²SCAN", "starting_structure": "a calculated one from the Alexandria database"}, "values": {"sites": {"Sr": {"Vzz_1e21_V_per_m2": 2.15, "asymmetry": 0.93, "isotope": "87Sr", "quadrupole_coupling_size_MHz": 15.9, "highest_NQR_line_MHz": 2.45}, "Sc": {"Vzz_1e21_V_per_m2": 2.42, "asymmetry": 0.0, "isotope": "45Sc", "quadrupole_coupling_size_MHz": 12.9, "highest_NQR_line_MHz": 2.76}, "Pd1": {"Vzz_1e21_V_per_m2": 1.59, "asymmetry": 0.0, "isotope": "105Pd", "quadrupole_coupling_size_MHz": 25.4, "highest_NQR_line_MHz": 7.62}, "Pd2": {"Vzz_1e21_V_per_m2": 1.74, "asymmetry": 0.0, "isotope": "105Pd", "quadrupole_coupling_size_MHz": 27.8, "highest_NQR_line_MHz": 8.34}, "Pd3": {"Vzz_1e21_V_per_m2": 15.0, "asymmetry": 0.17, "isotope": "105Pd", "quadrupole_coupling_size_MHz": 239, "highest_NQR_line_MHz": 71.3}, "Sb1": {"Vzz_1e21_V_per_m2": 6.81, "asymmetry": 0.0, "Vzz_axis": "along c", "isotope": "121Sb", "quadrupole_coupling_size_MHz": 89.5, "highest_NQR_line_MHz": 26.8}, "Sb2": {"Vzz_1e21_V_per_m2": -2.43, "asymmetry": 0.51, "Vzz_axis": "at right angles to c", "isotope": "121Sb", "quadrupole_coupling_size_MHz": 31.9, "highest_NQR_line_MHz": 9.16}}}, "ground_state": {"method": "r²SCAN", "program": "our DFT code", "energy_above_hull_meV_per_atom": 81, "magnetic_order": "none"}, "notes_on_the_results": {"notes": ["By Löwdin's projections, Sb1's p orbital along the axis of Vzz holds 1.23 electrons, and the two across it 1.30 each on average; Sb2's p orbital along the axis of Vzz holds 1.22 electrons, and the two across it 1.19 each on average. These counts move charge from anions to cations, so they compare only between sites with like neighbours, and to about 0.03 electron. In our tests an imbalance of under 0.2 electron followed the gradient poorly.", "The gradient at Pd1, Pd2 and Pd3 is what is left of large parts that cancel. In our repeats of gradients over 0.3 × 10²¹ V/m² that passed our other checks, our DFT code's and VASP's sizes differed by over a quarter at 3 of 36 sites of Pd and 12 of 55 of Pt.", "At Sr, Sc, Pd1, Pd2 and Pd3, a coarser mesh of k-points may change the gradient by up to a quarter, or by 0.04 × 10²¹ V/m² where it is small.", "Where the asymmetry is near 1, Vzz's sign and axis say little."]}, "run_times": {"this_property": ["Our DFT code, r²SCAN single point with electric field gradients (10 atoms, 1,620 k-points): 32 s on 16 vCPUs (AMD EPYC).", "Our DFT code, r²SCAN single point with electric field gradients (10 atoms, 784 k-points): 48 s on 4 vCPUs (AMD EPYC).", "Our DFT code, r²SCAN single point (10 atoms, 384 k-points): 68 s on 4 vCPUs (Intel Xeon).", "Together these used 16 vCPU-minutes."]}}